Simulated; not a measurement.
{"formula": "Sc4FeRh5", "space_group": "P4/mmm", "property": "Bader charges", "method": {"name": "r²SCAN, with Bader's analysis of the density", "program": "our DFT code", "known_error": "In our tests on over 100 crystals, our DFT code's and VASP's mean charges of an element differed by 0.01 e in the median, and by about 0.3 e at most, in perchlorates, where our DFT code's match a calculation with all the electrons."}, "notes": ["Sites are numbered by element in the order of the structure's list, and are given only where an element's atoms differ by 0.05 e or more.", "A Bader charge is not an oxidation state: in a salt it's usually smaller, and in an alloy it also counts how the atoms share the space.", "Our own script averages the atoms' charges, and gives any maximum of the density on a bond between two like atoms of a non-metal or metalloid to those atoms.", "Electrons between the atoms, as in an electride, count as an atom's unless the density has a maximum there.", "The remaining notes are on the crystal's structure and ground state.", "r²SCAN puts the magnetic metals Cr, Fe and Co too low in energy beside many of their compounds, so one that has been made can seem unstable, most of all where that element is among its competing phases.", "r²SCAN can give a metal moments that are too large, or that the real one lacks, and can choose the wrong order."], "structure": {"cell": {"a": 3.177, "c": 15.749}, "sites": [["Sc", "2g", 0, 0, 0.1916], ["Sc", "2g", 0, 0, 0.3971], ["Fe", "1a", 0, 0, 0], ["Rh", "1d", 0.5, 0.5, 0.5], ["Rh", "2h", 0.5, 0.5, 0.0894], ["Rh", "2h", 0.5, 0.5, 0.2949]], "relaxed_in": "r²SCAN", "starting_structure": "a calculated one from the Alexandria database"}, "values": {"mean_charges_e": {"Sc": 1.57, "Fe": 0.63, "Rh": -1.38}, "charges_of_unlike_sites_e": {"Rh1": -1.56, "Rh2": -1.11, "Rh3": -1.56}, "mean_basin_volumes_Å3": {"Sc": 9.9, "Fe": 11.4, "Rh": 21.6}}, "ground_state": {"method": "r²SCAN", "program": "our DFT code", "energy_above_hull_meV_per_atom": 28, "magnetic_order": "antiferromagnetic"}, "run_times": {"this_property": ["Our DFT code, r²SCAN single point with Bader charges (20 atoms, 288 k-points, spin-polarised): 62 s on 16 vCPUs (AMD EPYC)."]}}